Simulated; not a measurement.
{"formula": "BaSi7P10", "space_group": "P1", "property": "point defect", "of": {"defect": "La on Ba's site"}, "method": {"name": "r²SCAN supercell at one k-point, searched from several starting structures in PBEsol, corrected for its size, and set against HSE06's band edges", "program": "VASP 6.6.1, with our DFT code for the band edges and the permittivity, and pydefect 0.10.1 for the correction", "known_error": "Twenty donors' levels were 0.15 eV from measured ones on average, but the seven deeper than 0.1 eV were 0.4 off and the worst 1.4; formation energies were 0.5 eV off for Schottky and Frenkel pairs, nearly all in halides, and a like calculation of neutral oxygen vacancies was 0.8 eV off."}, "notes": ["Charges from +1 to −1 were calculated, in a supercell of 54 atoms whose images lie 9.6 Å apart. There, at one mean-value k-point, away from Γ, VASP relaxed eleven defect structures with PBEsol, and then, with r²SCAN, the best at each charge that the defect held. A relaxation stops, often at its first step in the second functional, once it is predicted to gain under 4 meV more in the first or 8 meV in the second, and that gain is counted. One that runs out of steps may have up to 50 meV left. The size correction (after Kumagai and Oba) uses a static permittivity of 13.2 to 14.4 by axis.", "Only the nearest neighbours are listed, so longer bonds may be left out."], "caution": "Some of these results are doubtful; see the notes after them.", "values": {"host_band_gap_eV": 1.38, "stable_charges": [1, 0], "transition_levels": [{"charges": "+1/0", "above_valence_band_eV": 1.35, "below_conduction_band_eV": 0.03, "kind": "shallow donor"}], "formation_energy_with_fermi_level_at_valence_band_top_eV": {"+1": -0.5, "0": 0.85}, "formation_energy_with_fermi_level_in_mid_gap_eV": 0.19, "growth_for_these_energies": {"favours_the_defect": "most", "chemical_potentials_from_elements_at_0_K_eV": {"La": -3.63, "Ba": -3.55}, "in_equilibrium_with": ["solid SiP from the Materials Project", "solid LaSiP₃ from the Materials Project", "solid LaSi₂P₆ from the Materials Project"]}}, "structure": {"cell": {"a": 6.218, "b": 8.157, "c": 8.203, "alpha": 106.8, "beta": 98.75, "gamma": 105.32}, "sites": [["Ba", "1a", -0.002, 0.0011, 0.0004], ["Si", "1a", 0.0407, 0.825, 0.4482], ["Si", "1a", 0.2354, 0.586, 0.0878], ["Si", "1a", 0.4145, 0.2986, 0.7394], ["Si", "1a", 0.4861, 0.6427, 0.5236], ["Si", "1a", 0.5692, 0.0114, 0.3634], ["Si", "1a", 0.6651, 0.3833, 0.1722], ["Si", "1a", 0.9463, 0.4645, 0.6196], ["P", "1a", 0.1008, 0.3566, 0.8182], ["P", "1a", 0.2087, 0.7265, 0.6459], ["P", "1a", 0.2784, 0.092, 0.4575], ["P", "1a", 0.3527, 0.4327, 0.2535], ["P", "1a", 0.4493, 0.8453, 0.0837], ["P", "1a", 0.5436, 0.1678, 0.9136], ["P", "1a", 0.6659, 0.554, 0.7262], ["P", "1a", 0.7554, 0.9069, 0.5576], ["P", "1a", 0.8352, 0.255, 0.3486], ["P", "1a", 0.9178, 0.6393, 0.1659]], "relaxed_in": "r²SCAN", "starting_structure": "a calculated one from the Open Quantum Materials Database"}, "ground_state": {"method": "r²SCAN", "program": "our DFT code", "energy_above_hull_meV_per_atom": 0, "magnetic_order": "none"}, "notes_on_the_results": {"notes": ["Aligned by the mean electrostatic potential, HSE06's valence-band top lies 0.29 eV below r²SCAN's, and its conduction-band bottom 0.09 eV above r²SCAN's, whose gap is 1.00 eV with the supercell's settings. Unless it is said below, a deep level stays put while those edges move, so its depth changes by that edge's shift.", "The level (+1/0) is shallow: no deeper state of its electron was found by a search that began in PBEsol, and a hydrogen-like model with a calculated band mass of 0.38 free-electron masses binds it by roughly 0.027 eV.", "At a charge of +1, it has 12 P at 3.21 to 3.85 Å, where Ba had 12 P at 3.43 to 3.76 Å.", "Where La has a partly filled d or f shell, its levels are less sure, since r²SCAN misplaces such a shell. At a charge of −1 the extra electrons spread widely from each of the search's usual starting structures that settled in PBEsol, whose conduction band lies too low. So four distorted starting structures were relaxed again at a k-point where that band lies 0.40 eV higher. None gave a settled structure with those electrons localised in the gap. A DX centre isn't ruled out.", "With the Fermi level at the valence-band top, the formation energy is 2.41 eV at a charge of −1. By these runs that charge is never stable, and in a larger cell the defect may not keep it.", "With the Fermi level less than 0.50 eV above the valence-band top its energy is below zero, so it would form until it had pushed the Fermi level back.", "The remaining notes are on the crystal's structure and ground state.", "At its size, the gap in r²SCAN is typically 20 to 40% too narrow, by our tests, and can be under half the real one."]}, "run_times": {"this_property": ["Our DFT code, r²SCAN single point (18 atoms, 36 k-points): 16 s on 4 vCPUs (AMD EPYC).", "Our DFT code, HSE06 single point with band energies (18 atoms, 45 k-points, bands at 5 k-points): 11 min on 32 vCPUs (AMD EPYC).", "Our DFT code, r²SCAN single point with band energies (18 atoms, 60 k-points, bands at 4 k-points): 9 s on 16 vCPUs (AMD EPYC).", "Our DFT code, r²SCAN DFPT Γ-point phonons, permittivity and Born charges with their ground state (18 atoms, 80 k-points, further k-points of its own for the field's response): 3.5 min on 16 vCPUs (AMD EPYC).", "pydefect, finite-size charge corrections, 10 runs: 2 to 3 s each on 4 vCPUs, summing to 21 s.", "Its runs, timed or not, include those on the perfect crystal, and any on an element, but not those behind its hull of competing phases."]}}